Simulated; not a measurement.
{"formula": "Sc4In3Ga", "space_group": "P4/mmm", "property": "orbital make-up of the electronic states", "method": {"name": "r²SCAN, with Löwdin's projections of the states", "program": "our DFT code", "known_error": "In our tests on 61 crystals, our DFT code and VASP agreed within 0.05 eV on a centre and 1 point on a share nine times in ten, but another choice of orbitals often changes a share by 10 to 60% of itself, and typically moves a centre by 0.1 eV, or by 0.3 for an early metal's d and 0.7 for a metal's p."}, "notes": ["Our DFT code projects the states on free atoms' orbitals, made orthogonal by Löwdin's method, and our own script averages over energy, so counts and shares are approximate.", "A shell's centre is the mean energy of the middle 80% of its filled states, over all its element's atoms, and its marks are the means around their 10% and 90% points. Its count includes its share of the bonds, so a formally empty shell has one too.", "Energies are from the Fermi level, and states are counted down to −17 eV. A shell may have gaps between its marks, so its centre is a mean and needn't be a level. Weight in a distant band can pull a mark far out, and the centre too.", "Densities of states are of both spins, and are converged to about 5%, except beside narrow peaks and in dips. Those at the Fermi level are averaged over about 0.1 eV, so beside a steep edge they take in its tail.", "The rest of the states lies in shells that aren't named, such as most elements' outer s, or in no orbital, as between the atoms. Most metals' empty p shells aren't projected on, so their neighbours' counts and shares take in part of that weight.", "The d shell of Sc is wide enough to take in part of the neighbours' states, so its weight in the filled states and at the Fermi level can be too high.", "These states are calculated without spin–orbit coupling, which would split In 5p.", "The remaining notes are on the crystal's structure and ground state.", "r²SCAN can give a metal moments that are too large, or that the real one lacks, and can choose the wrong order."], "caution": "The crystal's structure or ground state is in some doubt; see the notes after the results.", "structure": {"cell": {"a": 3.169, "c": 17.018}, "sites": [["Sc", "2g", 0, 0, 0.1297], ["Sc", "2g", 0, 0, 0.389], ["In", "1c", 0.5, 0.5, 0], ["In", "2h", 0.5, 0.5, 0.2582], ["Ga", "1d", 0.5, 0.5, 0.5]], "relaxed_in": "r²SCAN", "starting_structure": "a calculated one from the Alexandria database"}, "values": {"filled_shells": {"Sc 3d": {"electrons_per_atom": 1.9, "centre_eV": -1.53, "lower_mark_eV": -4.9, "upper_mark_eV": -0.3}, "In 5s": {"electrons_per_atom": 1.1, "centre_eV": -5.93, "lower_mark_eV": -8.1, "upper_mark_eV": -2.8}, "In 5p": {"electrons_per_atom": 2.4, "centre_eV": -2.58, "lower_mark_eV": -6.4, "upper_mark_eV": -0.8}, "Ga 4s": {"electrons_per_atom": 1.2, "centre_eV": -6.6, "lower_mark_eV": -8.5, "upper_mark_eV": -3.5}, "Ga 4p": {"electrons_per_atom": 2.5, "centre_eV": -2.51, "lower_mark_eV": -6.1, "upper_mark_eV": -0.8}}, "states_at_the_fermi_level_per_eV_per_atom": 0.55, "mean_states_per_eV_per_atom_in_ranges_from_the_fermi_level": {"−1.5 to 0 eV": 0.61, "−0.3 to 0 eV": 0.49, "0 to 0.3 eV": 0.58, "0 to 1.5 eV": 0.74}, "shares_at_the_fermi_level_percent": {"Sc 3d": 75, "In 5p": 13, "Ga 4p": 4, "In 5s": 1, "Ga 4s": 1, "the rest": 6}, "states_at_the_fermi_level_per_eV_per_atom_of_its_element": {"Sc 3d": 0.82, "In 5s": 0.019, "In 5p": 0.19, "Ga 4s": 0.032, "Ga 4p": 0.18}}, "ground_state": {"method": "r²SCAN", "program": "our DFT code", "energy_above_hull_meV_per_atom": 16, "magnetic_order": "antiferromagnetic", "kind_of_order_is_decided_in_this_method": false}, "notes_on_the_results": {"notes": ["Within 1.5 eV of the Fermi level the density of states, per eV and atom and averaged over about 0.1 eV, is highest (0.98) at +0.95 eV. Within 1.5 eV of the Fermi level it is lowest (0.46) at −0.20 eV.", "The remaining notes are on the crystal's structure and ground state.", "The magnetic order is undecided, since the lowest states are too close to rank with confidence."]}, "run_times": {"this_property": ["Our DFT code, r²SCAN single point with density of states (8 atoms, 363 k-points, 1,764-point k-mesh for the density of states, spin-polarised): 54 s on 16 vCPUs (AMD EPYC)."]}}